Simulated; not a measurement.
{"formula": "C16H18N4Na2O12V2", "space_group": "P-1", "property": "band gap under pressure", "method": {"name": "r²SCAN+rVV10, from cells of slightly less and more volume with the shape and atoms relaxed, at 0 K", "program": "dft", "known_error": "In our tests of r²SCAN on nine mostly stiff crystals without moments, the gap's dE/d ln V was on average 1.0 eV from the measured one and its dE/dP 7 meV per GPa, though a soft crystal's error per GPa can be many times that."}, "notes": ["Its molecules, chains or layers are only weakly bound to one another, so the modulus, and any slope per GPa, is rough.", "The remaining notes are on the crystal's structure and ground state.", "The gap in r²SCAN+rVV10 is typically 20 to 30% too narrow, by our tests."], "structure": {"cell": {"a": 7.81, "b": 8.335, "c": 8.951, "alpha": 84.66, "beta": 69.42, "gamma": 79.64}, "sites": [["Na", "2i", 0.0517, 0.4075, 0.1563], ["V", "2i", 0.263, 0.7706, 0.2258], ["C", "2i", 0.0491, 0.5702, 0.4657], ["C", "2i", 0.1808, 0.8962, 0.566], ["C", "2i", 0.2679, 0.035, 0.5044], ["C", "2i", 0.2833, 0.1412, 0.6109], ["C", "2i", 0.3365, 0.0703, 0.3377], ["C", "2i", 0.3631, 0.2793, 0.5545], ["C", "2i", 0.4192, 0.2104, 0.2818], ["C", "2i", 0.4312, 0.3127, 0.3898], ["O", "2i", 0.112, 0.5933, 0.312], ["O", "2i", 0.1064, 0.1666, 0.0348], ["O", "2i", 0.175, 0.818, 0.0807], ["O", "2i", 0.2098, 0.5428, 0.9213], ["O", "2i", 0.3199, 0.9763, 0.2354], ["O", "2i", 0.4627, 0.656, 0.1595], ["N", "2i", 0.0669, 0.6659, 0.5644], ["N", "2i", 0.1616, 0.7882, 0.4785], ["H", "2i", 0.0139, 0.1578, -0.0133], ["H", "2i", 0.1231, 0.878, 0.6953], ["H", "2i", 0.163, 0.0557, 0.0496], ["H", "2i", 0.2264, 0.6431, 0.9595], ["H", "2i", 0.2317, 0.113, 0.7382], ["H", "2i", 0.3307, 0.472, 0.8918], ["H", "2i", 0.3739, 0.3601, 0.6376], ["H", "2i", 0.4715, 0.2358, 0.154], ["H", "2i", 0.4936, 0.4214, 0.345]], "relaxed_in": "r²SCAN+rVV10", "starting_structure": "a measured one from the Crystallography Open Database"}, "values": {"gap_slope_with_pressure_meV_per_GPa": -76.9, "gap_slope_with_log_volume_eV": 1.25, "least_direct_gap_slope_with_log_volume_eV": 1.25, "hydrostatic_bulk_modulus_GPa": 16.2}, "ground_state": {"method": "r²SCAN+rVV10", "program": "dft", "energy_above_hull_meV_per_atom": 192, "band_gap_eV": 1.75, "magnetic_order": "none"}, "notes_on_the_results": {"notes": ["With 2% less and more volume (steps of 0.02 in ln V), and the shape and atoms relaxed, the pressure changes by +0.34 and −0.31 GPa, which is a bulk modulus of 16.2 GPa. Each 1% of volume changes a by 0.50%, b by 0.03% and c by 0.46%, and the angles too.", "The r²SCAN+rVV10 gap changes by −24 meV when squeezed and by +26 meV when stretched, so dE/d ln V is 1.25 eV and dE/dP is −76.9 meV per GPa.", "The gap stays direct, so the least direct gap has nearly the same slope."]}, "run_times": {"this_property": ["r²SCAN+rVV10 relaxation in a fixed cell, 11 runs (54 atoms, 80 k-points): from 28 s (2 steps) to 2.3 min (9 steps) on 16 vCPUs (AMD EPYC), summing to 15 min.", "r²SCAN+rVV10 single point with band energies, 3 runs (54 atoms, 3×3×3 k-mesh): from 23 s (bands at 79 k-points) to 23 s (bands at 55 k-points) on 16 vCPUs (AMD EPYC), summing to 69 s.", "Together these used 4.3 vCPU-hours."]}}